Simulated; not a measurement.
{"formula": "Zr2FeCoIr2Al2", "space_group": "P-4m2", "property": "magnetocrystalline anisotropy and orbital moments", "method": {"name": "r²SCAN with spin–orbit coupling, in the projected form, by second variation, summed by tetrahedra", "program": "dft", "known_error": "On 20 ferromagnetic metals in our tests, given their measured structures and orders, it had the measured easy direction for 16 and the anisotropy constant within a factor of two for 10, but another order can reverse its sign. r²SCAN has no unique form for spins that can tilt. On 60 random magnets with small cells, in the DFT code but with smearing, older PAW data and coarser k-meshes, the spin–orbit part in its multicollinear form, which we trust less, differed from the projected form's by a median of 21%, and had the other sign for 6. In the projected form, second variation came within 10% of self-consistent runs for 56 of the 58 of those that had both."}, "notes": ["In the calculated order, spins are opposed in all of the Co–Co pairs at 4.39 Å and in none at 6.21 Å. The real crystal's pattern can be another.", "With so heavy an element, second variation can be a third off a self-consistent result.", "The anisotropy is for 0 K, and includes the dipolar energy. We haven't tested the orbital moments against measurements.", "An element's sites are numbered as they come in the structure.", "The remaining notes are on the crystal's structure and ground state.", "r²SCAN puts the magnetic metals Cr, Fe and Co too low in energy beside many of their compounds, so one that has been made can seem unstable, most of all where that element is among its competing phases.", "r²SCAN can give a metal moments that are too large, or that the real one lacks, and can choose the wrong order."], "structure": {"cell": {"a": 4.387, "c": 6.213}, "sites": [["Zr", "2g", 0, 0.5, 0.2497], ["Fe", "1a", 0, 0, 0], ["Co", "1c", 0.5, 0.5, 0.5], ["Ir", "1b", 0.5, 0.5, 0], ["Ir", "1d", 0, 0, 0.5], ["Al", "2g", 0, 0.5, 0.7501]], "relaxed_in": "r²SCAN", "starting_structure": "a calculated one from the Open Quantum Materials Database"}, "values": {"anisotropy_constant_MJ_per_m3": 0.44, "anisotropy_energy_meV_per_magnetic_atom": 0.33, "easy_axis": "c", "direction_is_clear_of_the_k_point_error": true, "orbital_moments_μB": {"spins along c": {"Co": 0.033, "Ir1": 0.008}, "spins along a": {"Co": 0.03, "Ir1": 0.018}}}, "ground_state": {"method": "r²SCAN", "program": "dft", "energy_above_hull_meV_per_atom": 93, "magnetic_order": "antiferromagnetic"}, "notes_on_the_results": {"notes": ["Spin–orbit coupling is added to the collinear state by second variation. In r²SCAN the spin moments within atomic spheres are Co ±1.47, Ir1 ±0.09 μB.", "The easy axis is c. Spins at right angles to it, along a, cost 0.328 meV per magnetic atom more, so K = 0.44 MJ/m³, to within about 0.04 from the k-points and how they are summed.", "In meV per magnetic atom, the energy along a less that along c is made of +0.333 from spin–orbit coupling in second variation with smearing, −0.008 from removing the smearing and +0.003 from the dipolar fields between the atoms (without a sample's shape). Half the change in each element's spin–orbit energy is Zr +0.077, Fe −0.008, Co +0.076, Ir +0.127, Al −0.002. That splits what two elements cause together equally between them, and would add up to the first part if second order were exact.", "Orbital moments are means over a site's atoms, projected on orthogonalised (Löwdin) atomic orbitals, in second variation, and positive where parallel to the atom's spin.", "The dipolar part is summed over the spin density of the run without spin–orbit coupling. It leaves out each atom's field on itself, taking an atom to be all the points that lie nearest to it.", "In its projected form, r²SCAN sees the spin density only along the direction that is being tested, so a tilt of the spins away from that direction has no exchange field.", "The finest k-mesh has 1,728 points. The directions' energies are summed on it by tetrahedra, which have no smearing but converge more slowly with the k-mesh. The density, the spin and orbital moments and the elements' shares have a Gaussian smearing of 0.1 eV. The PAW data and the cutoff, of 627 eV, are the defaults of the DFT code."]}, "run_times": {"this_property": ["r²SCAN single point (16 atoms, 216 k-points, spin-polarised): 54 s on 8 vCPUs (Intel Xeon).", "NumPy and SciPy, dipolar sum over the spin density: 9 s on 8 vCPUs (Intel Xeon).", "r²SCAN single point with force-theorem magnetic anisotropy, continued from the converged state (16 atoms, 216 k-points, 1,728-point k-mesh for the non-self-consistent bands, spin-polarised): 8.1 min on 8 vCPUs (Intel Xeon).", "Together these used 73 vCPU-minutes."]}}